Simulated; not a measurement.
{"material": "amorphous SiO₂/largely crystalline HfO₂ with an oxide layer of 50% Al and 50% Y", "family": "dipole layers between amorphous silica and largely crystalline hafnia", "design": {"dopant": "Y", "codopant": "Al", "share": 50}, "added_cations_1e14_per_cm2": {"Al": 3.63, "Y": 3.63}, "method": "Learned potentials made this structure. NEP89 quenched the two films, and PET-MAD relaxed them, and then, with every mass set to 25 u, melted the middle of the stack at 5000 K, held it at 3200 K for 4.5 ps, cooled it to 1400 K in 9 ps and then to 100 K, and relaxed it. r²SCAN at 500 eV (PAW, Γ point, dipole correction) then relaxed it for up to 12 steps, towards 0.12 eV/Å. Atoms tagged 0 stayed where the potentials put them, and those tagged 2 moved as one body. The undoped stacks' and crystalline oxides' values were calculated beforehand in the DFT code, with the same PAW files. A threshold shift is the vacuum step of a blank, which is the same stack with a layer of HfO₂, less this stack's.", "check_against_measurements": "This method missed its check: for six elements, differences between mean shifts were 0.32 V off, where 0.25 was allowed and predicting no change gives 0.44. That supports a large change's direction, and not its size. The other quantities are unchecked. Measured with Al alone, in other stacks: +40 mV for each 10¹⁴/cm² (Suarez-Segovia et al., IEEE Electron Device Letters), and +0.12 V for 0.56 nm of its oxide (Zheng et al., IEEE Transactions on Electron Devices, 2022). Measured with Y alone, in other stacks: −0.14 V for 0.1 nm of its oxide, and −0.22 V for 0.7 nm (Zheng et al., IEEE Transactions on Electron Devices, 2022).", "limits": "There is no silicon channel, gate metal or fixed charge, and the layer was put at the interface by hand. The potentials have no explicit long-range electrostatics. PET-MAD's energies favour large dipoles more than r²SCAN's do, so it probably exaggerates differences between layers. The slab's free faces can set its gap. The melt's height is fixed by an assumed volume for each oxide, which the added thickness mostly repeats.", "note": "This is one small glass. Its step scatters from glass to glass by 0.6 to 1.2 V, depending on the layer, so only the mean of many is a prediction. A state's shares are as the DFT code divides it among the atoms, and another division would give other shares.", "zero_of_the_shifts": "The blank only adds HfO₂ to HfO₂, which should shift nothing, yet its vacuum step lies 0.26 ± 0.05 V from that of the stack with no layer, for an unknown cause. So the zero of these shifts is unsure by about that much, and those from the blank were mostly more negative than the measured ones. This layer's mean shift is negative from the blank and positive from the stack with no layer, so the calculation doesn't show which way it moves a threshold.", "threshold_shift_of_all_cells_V": {"mean": -0.181, "standard_error": 0.07, "cells": 128, "mean_from_the_stack_with_no_layer": 0.084}, "r2SCAN": {"vacuum_step_hafnia_less_silica_eV": -0.976, "slab_gap_eV": 4.479, "highest_filled_state_shares": {"O": 0.95, "Si": 0.01, "Hf": 0.02, "Al": 0.0, "Y": 0.01}, "lowest_empty_state_shares": {"O": 0.39, "Si": 0.0, "Hf": 0.6, "Al": 0.0, "Y": 0.0}, "threshold_shift_V": 0.092, "largest_force_left_eV_per_angstrom": 0.099, "dopants": {"Al": {"effective_coordination_number": 4.37, "oxygen_bond_angstrom": 1.802, "share_of_its_oxygens_on_Si": 0.21, "share_of_its_oxygens_on_Hf": 0.64}, "Y": {"effective_coordination_number": 5.06, "oxygen_bond_angstrom": 2.245, "share_of_its_oxygens_on_Si": 0.31, "share_of_its_oxygens_on_Hf": 0.69}}, "Si_O_Si_bridges": 43, "oxygens_on_one_Si": 10, "O_O_bonds": 0}, "structure_from_the_learned_potentials": {"cell_angstrom": [10.5, 10.5, 29.0], "elements": "O Si O O O O Si O O O Si O O Si O O Si Si Si O O Si O O O Si Si O Si O O O Si O O Si Si O O Si O Si O Si O O O O Si Si O O Si O O Si O O Si O O O O O O O Si O O O Si O O O Hf O O O O O Hf O O Hf O O Hf O O O Hf O O O Hf O O O Hf O Hf O O O O O O O O O O O Hf O O Hf Hf Hf O O Hf O O Hf Hf Hf Hf Hf Hf Hf O O O Hf Hf Hf O O O O O O Hf O O O Al O O O O Al O O Y Y O O Y O Al Y O Al", "tags": "01001000101100110111010010110011010010011000100000010010000101110110111111221222111211221221211221211122211212222211212222212122211111112111121211111111111111111111", "positions_angstrom": [[7.891, 5.193, 6.636], [9.273, 1.777, 10.759], [6.822, 0.282, 8.366], [1.609, 0.13, 8.316], [2.007, 1.244, 10.498], [0.536, 1.276, 6.195], [8.693, 3.921, 7.3], [8.406, 7.182, 8.337], [4.017, 9.423, 12.256], [0.491, 7.145, 8.23], [8.852, 4.856, 10.348], [7.788, 1.762, 10.187], [2.058, 3.404, 5.686], [9.74, 7.282, 9.276], [9.931, 6.054, 10.335], [6.814, 8.488, 10.157], [4.563, 2.6, 8.575], [2.689, 8.551, 11.858], [2.825, 4.852, 11.966], [7.455, 5.582, 10.72], [5.439, 8.671, 8.069], [8.62, 0.032, 16.397], [3.94, 5.146, 5.548], [1.858, 6.798, 5.957], [2.814, 5.397, 10.397], [4.308, 0.776, 6.246], [6.475, 6.981, 10.768], [1.262, 9.345, 11.74], [6.03, 9.64, 9.22], [7.02, 7.79, 6.163], [6.184, 0.169, 13.058], [4.11, 1.486, 12.25], [7.302, 1.797, 8.632], [9.779, 8.674, 10.142], [4.41, 7.724, 5.802], [0.564, 7.515, 6.633], [10.143, 9.372, 11.596], [9.622, 7.086, 6.006], [4.414, 2.258, 5.497], [3.099, 2.19, 11.214], [2.024, 8.763, 16.12], [1.221, 1.483, 9.119], [6.127, 2.892, 8.672], [3.434, 6.524, 6.283], [9.394, 8.576, 12.784], [3.928, 3.719, 7.62], [5.436, 10.142, 5.889], [4.317, 1.161, 7.838], [8.194, 6.815, 6.757], [3.628, 3.622, 6.031], [8.135, 2.38, 7.348], [2.643, 7.74, 13.246], [0.884, 2.815, 6.615], [3.536, 6.479, 7.893], [10.166, 1.668, 9.445], [1.424, 10.497, 6.695], [8.848, 4.271, 8.861], [2.868, 0.084, 5.958], [5.616, 8.594, 6.452], [9.538, 5.547, 13.237], [0.703, 9.109, 6.376], [7.201, 10.073, 15.668], [2.246, 3.324, 11.894], [5.28, 0.043, 10.35], [10.112, 3.799, 6.527], [4.0, 2.771, 10.033], [3.596, 6.567, 9.576], [1.507, 2.741, 8.132], [5.174, 6.475, 9.958], [9.631, 0.492, 11.683], [4.995, 0.156, 11.959], [3.002, 7.907, 10.369], [4.842, 9.058, 15.849], [6.298, 0.768, 19.872], [9.862, 0.661, 21.973], [8.114, 10.044, 21.686], [6.409, 7.156, 12.364], [6.362, 9.722, 23.498], [8.113, 7.321, 21.494], [8.109, 2.071, 21.487], [0.927, 5.155, 14.727], [4.528, 6.011, 17.662], [7.969, 7.052, 14.894], [4.611, 8.575, 23.075], [9.81, 6.21, 19.891], [1.102, 1.452, 17.422], [1.11, 8.577, 23.079], [1.11, 4.798, 21.689], [7.594, 3.367, 13.407], [4.611, 10.046, 21.684], [8.11, 3.322, 23.073], [9.645, 4.742, 16.079], [8.112, 4.796, 21.687], [2.88, 6.36, 19.795], [8.026, 6.875, 19.108], [2.862, 2.03, 23.442], [2.866, 7.281, 23.451], [0.958, 8.901, 18.522], [6.361, 5.91, 21.978], [2.807, 1.13, 19.675], [10.325, 2.841, 16.37], [1.629, 3.776, 16.167], [4.609, 4.797, 21.687], [6.358, 7.282, 23.446], [6.36, 2.03, 23.44], [0.053, 7.058, 15.19], [9.872, 0.91, 19.932], [4.607, 7.322, 21.491], [4.16, 8.922, 18.534], [4.609, 2.071, 21.487], [9.857, 2.029, 23.446], [1.11, 10.046, 21.686], [2.86, 0.661, 21.972], [1.108, 7.324, 21.496], [6.614, 8.265, 18.695], [8.112, 1.718, 19.294], [8.112, 8.574, 23.077], [3.366, 7.633, 15.078], [2.86, 9.723, 23.499], [1.107, 2.074, 21.489], [4.61, 3.322, 23.072], [9.863, 9.721, 23.502], [9.858, 7.279, 23.455], [1.016, 7.158, 19.37], [9.86, 5.912, 21.98], [2.596, 4.918, 17.555], [1.109, 3.324, 23.075], [6.363, 0.659, 21.971], [2.86, 5.912, 21.979], [5.836, 9.711, 17.468], [9.354, 3.459, 11.321], [5.974, 3.685, 15.619], [6.592, 3.043, 18.726], [5.902, 4.442, 17.444], [4.729, 7.191, 19.303], [4.713, 1.971, 19.27], [6.36, 4.47, 23.5], [6.327, 5.954, 19.855], [8.78, 1.54, 15.727], [1.523, 3.976, 18.967], [5.177, 6.82, 14.689], [9.86, 4.469, 23.503], [0.922, 2.167, 19.295], [2.859, 4.47, 23.502], [2.706, 5.856, 15.554], [4.327, 4.804, 12.538], [9.401, 7.182, 13.823], [1.704, 5.434, 12.948], [9.889, 9.634, 16.209], [1.275, 6.455, 17.564], [0.003, 3.216, 14.227], [0.378, 8.189, 16.715], [9.32, 7.44, 17.561], [9.502, 2.818, 18.273], [2.537, 10.226, 17.652], [6.406, 8.533, 14.183], [4.128, 3.559, 18.171], [4.704, 0.851, 17.592], [6.041, 5.207, 13.624], [7.909, 0.236, 17.878], [9.259, 3.843, 13.195], [6.815, 1.84, 14.627], [7.507, 5.7, 17.487], [8.794, 6.258, 16.322]]}, "structure_after_r2SCAN": {"cell_angstrom": [10.5, 10.5, 29.0], "elements": "O Si O O O O Si O O O Si O O Si O O Si Si Si O O Si O O O Si Si O Si O O O Si O O Si Si O O Si O Si O Si O O O O Si Si O O Si O O Si O O Si O O O O O O O Si O O O Si O O O Hf O O O O O Hf O O Hf O O Hf O O O Hf O O O Hf O O O Hf O Hf O O O O O O O O O O O Hf O O Hf Hf Hf O O Hf O O Hf Hf Hf Hf Hf Hf Hf O O O Hf Hf Hf O O O O O O Hf O O O Al O O O O Al O O Y Y O O Y O Al Y O Al", "tags": "01001000101100110111010010110011010010011000100000010010000101110110111111221222111211221221211221211122211212222211212222212122211111112111121211111111111111111111", "positions_angstrom": [[7.891, 5.193, 6.636], [9.239, 1.809, 10.76], [6.822, 0.282, 8.366], [1.609, 0.13, 8.316], [2.059, 1.214, 10.46], [0.536, 1.276, 6.195], [8.693, 3.921, 7.3], [8.406, 7.182, 8.337], [3.825, 9.491, 12.217], [0.491, 7.145, 8.23], [8.782, 4.899, 10.332], [7.766, 1.728, 10.175], [2.058, 3.404, 5.686], [9.74, 7.282, 9.276], [9.891, 6.07, 10.343], [6.765, 8.489, 10.164], [4.563, 2.6, 8.575], [2.539, 8.577, 11.761], [2.488, 4.921, 11.876], [7.373, 5.641, 10.602], [5.439, 8.671, 8.069], [8.066, 0.074, 16.188], [3.94, 5.146, 5.548], [1.858, 6.798, 5.957], [2.589, 5.474, 10.314], [4.308, 0.776, 6.246], [6.362, 6.98, 10.728], [1.121, 9.369, 11.708], [6.03, 9.64, 9.22], [7.02, 7.79, 6.163], [6.025, 0.15, 12.935], [4.044, 1.571, 12.231], [7.302, 1.797, 8.632], [9.734, 8.717, 10.054], [4.41, 7.724, 5.802], [0.564, 7.515, 6.633], [10.01, 9.394, 11.536], [9.622, 7.086, 6.006], [4.414, 2.258, 5.497], [3.035, 2.273, 11.176], [1.492, 8.781, 15.842], [1.221, 1.483, 9.119], [6.127, 2.892, 8.672], [3.434, 6.524, 6.283], [9.152, 8.58, 12.616], [3.928, 3.719, 7.62], [5.436, 10.142, 5.889], [4.317, 1.161, 7.838], [8.194, 6.815, 6.757], [3.628, 3.622, 6.031], [8.135, 2.38, 7.348], [2.5, 7.653, 13.067], [0.884, 2.815, 6.615], [3.536, 6.479, 7.893], [10.18, 1.72, 9.479], [1.424, 10.497, 6.695], [8.848, 4.271, 8.861], [2.868, 0.084, 5.958], [5.616, 8.594, 6.452], [9.048, 5.558, 13.041], [0.703, 9.109, 6.376], [6.625, 10.118, 15.519], [2.04, 3.345, 11.763], [5.168, 0.038, 10.278], [10.112, 3.799, 6.527], [3.983, 2.841, 10.024], [3.481, 6.597, 9.55], [1.507, 2.741, 8.132], [5.045, 6.476, 9.957], [9.562, 0.517, 11.67], [4.837, 0.186, 11.863], [2.906, 7.979, 10.274], [4.297, 9.131, 15.685], [5.625, 0.808, 19.542], [9.176, 0.714, 21.673], [7.428, 10.097, 21.386], [6.202, 7.137, 12.313], [5.676, 9.775, 23.198], [7.427, 7.374, 21.194], [7.424, 2.124, 21.187], [0.428, 5.188, 14.531], [3.899, 6.16, 17.386], [7.494, 7.094, 14.698], [3.925, 8.628, 22.776], [9.142, 6.246, 19.615], [0.48, 1.482, 17.148], [0.424, 8.63, 22.779], [0.424, 4.851, 21.389], [7.118, 3.378, 13.252], [3.925, 10.098, 21.384], [7.425, 3.375, 22.773], [9.056, 4.776, 15.812], [7.426, 4.849, 21.387], [2.206, 6.42, 19.482], [7.378, 6.956, 18.854], [2.176, 2.083, 23.143], [2.18, 7.334, 23.151], [0.404, 8.972, 18.23], [5.675, 5.963, 21.678], [2.164, 1.182, 19.386], [9.757, 2.883, 16.143], [1.048, 3.837, 15.997], [3.923, 4.85, 21.388], [5.672, 7.335, 23.146], [5.674, 2.083, 23.141], [-0.462, 7.076, 14.984], [9.209, 0.957, 19.651], [3.921, 7.375, 21.191], [3.556, 9.064, 18.315], [3.923, 2.124, 21.187], [9.172, 2.082, 23.146], [0.425, 10.099, 21.386], [2.175, 0.714, 21.672], [0.422, 7.377, 21.197], [5.982, 8.349, 18.474], [7.473, 1.815, 19.03], [7.427, 8.627, 22.777], [2.945, 7.611, 14.991], [2.174, 9.776, 23.199], [0.422, 2.126, 21.189], [3.924, 3.375, 22.773], [9.177, 9.774, 23.202], [9.172, 7.332, 23.155], [0.328, 7.231, 19.074], [9.175, 5.965, 21.681], [1.987, 4.997, 17.376], [0.423, 3.377, 22.775], [5.677, 0.712, 21.671], [2.174, 5.965, 21.68], [5.261, 9.856, 17.31], [9.179, 3.483, 11.296], [5.46, 3.762, 15.46], [5.953, 3.139, 18.5], [5.3, 4.575, 17.249], [4.071, 7.305, 19.034], [4.06, 2.061, 18.985], [5.674, 4.523, 23.201], [5.653, 6.006, 19.54], [8.216, 1.571, 15.498], [0.881, 3.998, 18.727], [4.776, 6.824, 14.664], [9.174, 4.522, 23.203], [0.282, 2.19, 19.03], [2.173, 4.523, 23.203], [2.188, 5.846, 15.362], [3.961, 4.897, 12.501], [8.91, 7.202, 13.614], [1.254, 5.439, 12.753], [9.324, 9.672, 15.955], [0.647, 6.517, 17.286], [-0.462, 3.212, 14.047], [-0.158, 8.243, 16.448], [8.757, 7.521, 17.36], [8.877, 2.881, 18.022], [1.954, 10.306, 17.326], [5.912, 8.565, 14.072], [3.526, 3.684, 17.935], [4.076, 0.983, 17.288], [5.686, 5.257, 13.583], [7.355, 0.301, 17.664], [8.768, 3.855, 13.086], [6.256, 1.885, 14.453], [6.936, 5.78, 17.23], [8.282, 6.311, 16.127]]}, "run_times": ["melt and quench of 2 cells with the learned potential PET-MAD, 64 runs (164 atoms): 1,967 to 5,320 s each on 4 vCPUs (AMD EPYC, Intel Xeon).", "r²SCAN relaxation, 128 runs (164 atoms): 101 to 835 s each on 16 vCPUs (AMD EPYC, Intel Xeon).", "HSE06 single point, 4 runs (164 atoms): 487 to 615 s each on 16 vCPUs (AMD EPYC)."]}